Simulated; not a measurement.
{"material": "amorphous SiO₂/largely crystalline HfO₂ with an oxide layer of 75% Th and 25% Sr", "family": "dipole layers between amorphous silica and largely crystalline hafnia", "design": {"dopant": "Sr", "codopant": "Th", "share": 75}, "added_cations_1e14_per_cm2": {"Sr": 1.81, "Th": 5.44}, "method": "Learned potentials made this structure. NEP89 quenched the two films, and PET-MAD relaxed them, and then, with every mass set to 25 u, melted the middle of the stack at 5000 K, held it at 3200 K for 4.5 ps, cooled it to 1400 K in 9 ps and then to 100 K, and relaxed it. r²SCAN at 500 eV (PAW, Γ point, dipole correction) then relaxed it for up to 12 steps, towards 0.12 eV/Å. Atoms tagged 0 stayed where the potentials put them, and those tagged 2 moved as one body. The undoped stacks' and crystalline oxides' values were calculated beforehand in the DFT code, with the same PAW files. A threshold shift is the vacuum step of a blank, which is the same stack with a layer of HfO₂, less this stack's.", "check_against_measurements": "This method missed its check: for six elements, differences between mean shifts were 0.32 V off, where 0.25 was allowed and predicting no change gives 0.44. That supports a large change's direction, and not its size. The other quantities are unchecked. Measured with Sr alone, in other stacks: the most negative of five caps of unknown dose (Kirsch et al., Applied Physics Letters, 2008), whose shifts were 0.25 to 0.6 V in size (Sivasubramani et al., VLSI Symposium 2007). No measured shift was compared for Th.", "limits": "There is no silicon channel, gate metal or fixed charge, and the layer was put at the interface by hand. The potentials have no explicit long-range electrostatics. PET-MAD's energies favour large dipoles more than r²SCAN's do, so it probably exaggerates differences between layers. The slab's free faces can set its gap. The melt's height is fixed by an assumed volume for each oxide, which the added thickness mostly repeats.", "note": "This is one small glass. Its step scatters from glass to glass by 0.6 to 1.2 V, depending on the layer, so only the mean of many is a prediction. A state's shares are as the DFT code divides it among the atoms, and another division would give other shares.", "zero_of_the_shifts": "The blank only adds HfO₂ to HfO₂, which should shift nothing, yet its vacuum step lies 0.26 ± 0.05 V from that of the stack with no layer, for an unknown cause. So the zero of these shifts is unsure by about that much, and those from the blank were mostly more negative than the measured ones.", "threshold_shift_of_all_cells_V": {"mean": -0.555, "standard_error": 0.072, "cells": 128, "mean_from_the_stack_with_no_layer": -0.291}, "r2SCAN": {"vacuum_step_hafnia_less_silica_eV": -2.232, "slab_gap_eV": 3.441, "highest_filled_state_shares": {"O": 0.95, "Si": 0.04, "Hf": 0.0, "Th": 0.0, "Sr": 0.02}, "lowest_empty_state_shares": {"O": 0.41, "Si": 0.0, "Hf": 0.49, "Th": 0.09, "Sr": 0.01}, "threshold_shift_V": 1.13, "largest_force_left_eV_per_angstrom": 0.118, "dopants": {"Sr": {"effective_coordination_number": 4.34, "oxygen_bond_angstrom": 2.511, "share_of_its_oxygens_on_Si": 0.5, "share_of_its_oxygens_on_Hf": 0.6}, "Th": {"effective_coordination_number": 6.06, "oxygen_bond_angstrom": 2.357, "share_of_its_oxygens_on_Si": 0.39, "share_of_its_oxygens_on_Hf": 0.68}}, "Si_O_Si_bridges": 41, "oxygens_on_one_Si": 14, "O_O_bonds": 0}, "structure_from_the_learned_potentials": {"cell_angstrom": [10.5, 10.5, 30.0], "elements": "O Si O Si O O Si Si O Si O Si O O O O Si O O O O Si Si O O O Si O O O O O Si O O O O Si O O O O Si O O Si Si Si O O O Si O O Si O O O O O O Si Si O O O O O Si Si Si Si O O O O O Hf O Hf O Hf O O O O Hf O O O Hf O O O Hf Hf O O O O O Hf O O O Hf O O O O O Hf Hf Hf Hf Hf Hf O O Hf O O O O Hf Hf O Hf O O Hf O Hf O O O O Hf Hf Hf O O O O Th O O Th O O Th O O O Th O Sr O O O Th O Th O O Sr", "tags": "1100011110000011101010000110011010101000100101000000110010011111111111001212111211112212122112111112212212221221121221222122121222221111221212111111111111111111111111", "positions_angstrom": [[9.16, 7.502, 15.035], [7.383, 2.679, 11.302], [5.775, 4.204, 5.732], [0.482, 7.724, 6.375], [7.397, 4.171, 7.742], [3.111, 3.432, 9.969], [7.056, 10.209, 11.881], [6.2, 9.506, 14.639], [6.629, 3.831, 12.152], [7.151, 4.893, 6.295], [1.87, 5.605, 8.611], [2.647, 4.184, 8.621], [4.549, 8.046, 6.633], [10.038, 4.964, 7.607], [6.824, 2.596, 9.804], [5.685, 6.183, 11.254], [5.766, 7.227, 10.025], [0.224, 9.252, 5.831], [7.347, 7.716, 9.977], [6.677, 8.81, 7.746], [7.067, 1.332, 12.179], [1.114, 0.074, 6.284], [10.056, 5.0, 5.976], [2.691, 8.866, 8.536], [0.391, 0.531, 7.652], [0.163, 4.567, 12.332], [2.85, 1.953, 10.593], [0.072, 7.45, 7.951], [1.223, 1.496, 5.502], [10.253, 6.003, 10.135], [0.425, 5.484, 18.707], [8.544, 4.627, 5.471], [3.276, 9.378, 9.989], [0.797, 4.043, 5.495], [1.256, 2.113, 10.816], [3.434, 2.932, 5.787], [6.933, 10.131, 10.25], [5.918, 7.465, 7.264], [4.088, 4.281, 7.886], [10.306, 6.548, 5.493], [3.67, 2.035, 11.992], [8.363, 1.619, 7.837], [0.286, 5.98, 8.632], [8.278, 5.769, 11.79], [2.669, 10.062, 6.337], [6.77, 5.461, 12.252], [9.507, 0.617, 8.459], [7.537, 9.067, 9.092], [5.611, 6.534, 8.557], [2.092, 7.518, 6.323], [8.942, 9.605, 8.564], [4.738, 3.371, 6.689], [8.989, 2.944, 11.224], [9.733, 0.888, 10.028], [7.131, 2.637, 8.227], [1.788, 3.089, 7.749], [10.359, 7.047, 12.664], [5.706, 2.26, 7.46], [6.842, 6.506, 6.327], [3.501, 6.96, 15.962], [5.9, 9.554, 12.977], [10.228, 1.852, 11.207], [3.481, 2.095, 13.568], [6.568, 8.076, 15.373], [3.362, 0.579, 9.859], [4.729, 8.494, 10.144], [8.426, 9.566, 12.407], [2.449, 9.073, 11.291], [0.088, 7.176, 14.27], [9.883, 5.817, 11.694], [1.808, 2.898, 6.111], [3.081, 8.616, 6.971], [10.345, 2.481, 19.159], [2.035, 9.092, 24.525], [8.88, 0.013, 20.927], [5.536, 9.09, 24.521], [9.196, 5.501, 20.888], [7.265, 9.369, 20.317], [1.645, 0.622, 17.159], [3.786, 2.693, 24.087], [1.906, 0.319, 20.61], [5.651, 1.047, 18.904], [7.348, 0.118, 14.849], [2.032, 7.956, 20.267], [3.788, 4.162, 22.696], [7.288, 4.161, 22.705], [7.413, 6.006, 15.526], [2.044, 6.65, 24.469], [7.077, 10.08, 18.524], [0.285, 4.165, 22.708], [7.285, 2.688, 24.091], [0.425, 3.572, 16.743], [5.73, 0.122, 20.777], [9.035, 6.648, 24.476], [4.008, 7.032, 20.273], [0.022, 0.973, 20.389], [8.889, 5.91, 17.052], [4.902, 2.258, 14.402], [3.913, 8.498, 18.548], [2.039, 3.841, 24.517], [7.29, 1.436, 22.505], [4.878, 7.968, 16.826], [3.794, 6.691, 22.51], [0.278, 1.439, 22.51], [2.09, 5.323, 20.901], [5.538, 5.28, 22.993], [0.283, 9.411, 22.711], [7.289, 6.689, 22.514], [8.551, 7.771, 19.673], [3.784, 9.411, 22.704], [9.034, 3.84, 24.525], [9.291, 4.24, 18.11], [0.588, 6.478, 20.428], [3.787, 7.942, 24.097], [2.147, 9.635, 18.805], [0.285, 7.944, 24.104], [9.036, 5.281, 23.001], [3.765, 0.625, 18.565], [5.537, 1.397, 24.457], [7.286, 7.941, 24.101], [3.785, 1.436, 22.505], [9.692, 1.717, 15.218], [7.288, 9.408, 22.706], [5.537, 6.647, 24.47], [10.22, 1.381, 17.191], [0.284, 2.693, 24.095], [7.41, 4.727, 18.962], [5.537, 0.024, 22.988], [0.288, 6.692, 22.519], [9.034, 9.092, 24.529], [2.034, 0.028, 22.994], [5.533, 3.839, 24.517], [7.326, 6.166, 20.357], [5.426, 5.452, 20.848], [9.506, 10.092, 16.459], [8.51, 4.338, 14.778], [2.034, 1.401, 24.461], [9.034, 0.028, 22.994], [5.415, 4.564, 18.042], [2.039, 5.281, 22.995], [6.326, 4.334, 16.256], [9.032, 1.398, 24.468], [3.594, 3.795, 17.155], [3.844, 5.807, 18.705], [2.057, 5.537, 16.972], [5.934, 7.814, 20.294], [4.795, 9.7, 15.52], [3.555, 1.576, 16.324], [6.486, 5.926, 13.752], [10.318, 1.398, 12.76], [7.138, 2.458, 15.289], [0.887, 8.587, 14.412], [2.853, 0.715, 14.189], [5.75, 1.624, 16.946], [9.674, 10.152, 14.095], [2.482, 3.203, 14.264], [3.262, 2.939, 20.532], [6.147, 6.541, 17.359], [8.45, 2.546, 17.351], [0.006, 10.195, 18.847], [9.484, 8.21, 17.507], [1.146, 8.026, 17.726], [0.186, 3.582, 14.264], [0.826, 5.896, 14.975], [5.311, 2.968, 19.329], [3.141, 8.91, 13.459]]}, "structure_after_r2SCAN": {"cell_angstrom": [10.5, 10.5, 30.0], "elements": "O Si O Si O O Si Si O Si O Si O O O O Si O O O O Si Si O O O Si O O O O O Si O O O O Si O O O O Si O O Si Si Si O O O Si O O Si O O O O O O Si Si O O O O O Si Si Si Si O O O O O Hf O Hf O Hf O O O O Hf O O O Hf O O O Hf Hf O O O O O Hf O O O Hf O O O O O Hf Hf Hf Hf Hf Hf O O Hf O O O O Hf Hf O Hf O O Hf O Hf O O O O Hf Hf Hf O O O O Th O O Th O O Th O O O Th O Sr O O O Th O Th O O Sr", "tags": "1100011110000011101010000110011010101000100101000000110010011111111111001212111211112212122112111112212212221221121221222122121222221111221212111111111111111111111111", "positions_angstrom": [[9.37, 7.461, 14.981], [7.454, 2.687, 11.277], [5.775, 4.204, 5.732], [0.482, 7.724, 6.375], [7.397, 4.171, 7.742], [3.129, 3.445, 9.966], [7.162, 10.212, 11.86], [6.389, 9.49, 14.608], [6.717, 3.832, 12.147], [7.151, 4.893, 6.295], [1.87, 5.605, 8.611], [2.647, 4.184, 8.621], [4.549, 8.046, 6.633], [10.038, 4.964, 7.607], [6.836, 2.597, 9.806], [5.74, 6.174, 11.265], [5.778, 7.219, 10.027], [0.224, 9.252, 5.831], [7.353, 7.718, 9.974], [6.677, 8.81, 7.746], [7.191, 1.337, 12.17], [1.114, 0.074, 6.284], [10.056, 5.0, 5.976], [2.691, 8.866, 8.536], [0.391, 0.531, 7.652], [0.26, 4.546, 12.259], [2.916, 1.945, 10.552], [0.072, 7.45, 7.951], [1.223, 1.496, 5.502], [10.241, 6.01, 10.117], [0.673, 5.47, 18.614], [8.544, 4.627, 5.471], [3.287, 9.384, 9.976], [0.797, 4.043, 5.495], [1.32, 2.079, 10.776], [3.434, 2.932, 5.787], [6.947, 10.138, 10.243], [5.918, 7.465, 7.264], [4.088, 4.281, 7.886], [10.306, 6.548, 5.493], [3.769, 2.031, 11.931], [8.363, 1.619, 7.837], [0.286, 5.98, 8.632], [8.35, 5.798, 11.816], [2.669, 10.062, 6.337], [6.842, 5.461, 12.249], [9.507, 0.617, 8.459], [7.537, 9.067, 9.092], [5.611, 6.534, 8.557], [2.092, 7.518, 6.323], [8.942, 9.605, 8.564], [4.738, 3.371, 6.689], [9.053, 2.978, 11.163], [9.753, 0.888, 10.02], [7.131, 2.637, 8.227], [1.788, 3.089, 7.749], [10.5, 7.031, 12.621], [5.706, 2.26, 7.46], [6.842, 6.506, 6.327], [3.768, 6.896, 15.896], [6.028, 9.548, 12.964], [10.285, 1.875, 11.156], [3.655, 2.075, 13.51], [6.798, 8.065, 15.326], [3.417, 0.574, 9.817], [4.724, 8.471, 10.172], [8.541, 9.552, 12.341], [2.453, 9.119, 11.283], [0.294, 7.149, 14.212], [9.952, 5.809, 11.681], [1.808, 2.898, 6.111], [3.081, 8.616, 6.971], [10.588, 2.448, 19.079], [2.307, 9.088, 24.424], [9.149, -0.03, 20.84], [5.807, 9.086, 24.42], [9.46, 5.478, 20.796], [7.526, 9.337, 20.226], [1.861, 0.606, 17.11], [4.058, 2.689, 23.986], [2.177, 0.306, 20.523], [5.911, 0.999, 18.788], [7.556, 0.088, 14.791], [2.292, 7.929, 20.2], [4.06, 4.158, 22.595], [7.56, 4.157, 22.604], [7.616, 5.972, 15.473], [2.316, 6.645, 24.368], [7.348, 10.04, 18.433], [0.557, 4.161, 22.607], [7.557, 2.684, 23.99], [0.672, 3.536, 16.657], [6.004, 0.099, 20.679], [9.307, 6.644, 24.375], [4.262, 7.002, 20.181], [0.286, 0.928, 20.28], [9.117, 5.864, 16.982], [5.096, 2.22, 14.303], [4.174, 8.444, 18.494], [2.311, 3.837, 24.416], [7.562, 1.432, 22.404], [5.113, 7.937, 16.76], [4.066, 6.686, 22.41], [0.55, 1.435, 22.409], [2.352, 5.304, 20.807], [5.81, 5.275, 22.892], [0.555, 9.407, 22.61], [7.56, 6.685, 22.413], [8.804, 7.74, 19.578], [4.056, 9.406, 22.603], [9.306, 3.836, 24.424], [9.539, 4.201, 18.045], [0.853, 6.459, 20.328], [4.059, 7.937, 23.996], [2.394, 9.59, 18.725], [0.557, 7.94, 24.003], [9.308, 5.276, 22.9], [4.023, 0.558, 18.466], [5.809, 1.392, 24.356], [7.558, 7.937, 24.0], [4.056, 1.431, 22.404], [9.886, 1.68, 15.141], [7.56, 9.404, 22.605], [5.809, 6.642, 24.369], [10.418, 1.344, 17.094], [0.556, 2.688, 23.994], [7.657, 4.678, 18.886], [5.808, 0.02, 22.887], [0.56, 6.687, 22.418], [9.306, 9.088, 24.428], [2.306, 0.024, 22.892], [5.805, 3.834, 24.416], [7.588, 6.138, 20.255], [5.692, 5.419, 20.754], [9.772, 10.036, 16.358], [8.701, 4.297, 14.682], [2.306, 1.396, 24.36], [9.306, 0.024, 22.893], [5.664, 4.518, 17.984], [2.311, 5.277, 22.894], [6.535, 4.312, 16.184], [9.304, 1.393, 24.367], [3.837, 3.726, 17.118], [4.08, 5.743, 18.639], [2.324, 5.468, 16.885], [6.188, 7.786, 20.22], [4.995, 9.677, 15.498], [3.733, 1.537, 16.255], [6.576, 5.9, 13.762], [10.384, 1.426, 12.703], [7.32, 2.439, 15.185], [1.103, 8.55, 14.351], [3.037, 0.691, 14.138], [5.96, 1.605, 16.842], [9.866, 10.112, 13.994], [2.677, 3.172, 14.262], [3.516, 2.912, 20.401], [6.393, 6.522, 17.32], [8.675, 2.526, 17.281], [0.26, 10.121, 18.79], [9.746, 8.15, 17.425], [1.423, 7.984, 17.644], [0.378, 3.556, 14.194], [1.047, 5.87, 14.896], [5.583, 2.907, 19.256], [3.351, 8.879, 13.373]]}, "run_times": ["melt and quench of 2 cells with the learned potential PET-MAD, 64 runs (166 atoms): 2,112 to 5,669 s each on 4 vCPUs (AMD EPYC, Intel Xeon).", "r²SCAN relaxation, 128 runs (166 atoms): 172 to 1,540 s each on 16 vCPUs (AMD EPYC, Intel Xeon).", "HSE06 single point, 4 runs (166 atoms): 456 to 964 s each on 16 vCPUs (AMD EPYC, Intel Xeon)."]}